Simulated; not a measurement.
{"formula": "La6SiTe5", "space_group": "C2/m", "property": "plasma frequency and Fermi velocity", "method": {"name": "r²SCAN+rVV10", "program": "The DFT code and BoltzTraP2 26.3.1", "known_error": "In our tests on 28 metals, its plasma frequencies missed the measured ones by 13% in the median and were mostly too high, most of all in the magnets Fe and FeSn, at 1.7 and 2.6 times the measured."}, "notes": ["BoltzTraP2 interpolated the bands from 2948 irreducible k-points. The sums over the Fermi surface are at 300 K, without spin–orbit coupling. The plasma frequency is Drude's, unscreened. All electrons are taken to have one mean free path λ, which isn't calculated. Correlations that make electrons heavier are left out."], "values": {"plasma_frequency_eV": 3.36, "rms_fermi_velocity_1e5_m_per_s": 5.31, "resistivity_times_mean_free_path_1e-16_ohm_m2": 24.0, "lowest_plasma_frequency_eV": 3.25, "highest_plasma_frequency_eV": 3.43, "resistivity_times_mean_free_path_along_best_axis_1e-16_ohm_m2": 22.8, "resistivity_times_mean_free_path_along_worst_axis_1e-16_ohm_m2": 25.7}, "structure": {"cell": {"a": 7.881, "b": 13.631, "c": 7.888, "beta": 109.33}, "sites": [["La", "4i", 0.2323, 0, 0.7608], ["La", "8j", 0.234, 0.1562, 0.2345], ["Si", "2a", 0, 0, 0], ["Te", "2d", 0, 0.5, 0.5], ["Te", "4g", 0, 0.3345, 0], ["Te", "4h", 0, 0.1736, 0.5]], "relaxed_in": "r²SCAN+rVV10", "starting_structure": "a calculated one from the Alexandria database"}, "ground_state": {"method": "r²SCAN+rVV10", "program": "dft", "energy_above_hull_meV_per_atom": 0, "magnetic_order": "none"}, "notes_on_the_results": {"notes": ["The plasma frequency is 3.43 eV along b, 3.39 normal to the bc plane and 3.25 along c, with a root mean square of 3.36. On their own k-mesh, these sums have 0.51 states per eV and atom at the Fermi level.", "The resistivity times λ is 22.8 × 10⁻¹⁶ Ω m² along b, 23.7 at 14° from the normal to the bc plane and 25.7 at 14° from c, with a harmonic mean of 24.0."]}, "run_times": {"this_property": ["r²SCAN+rVV10 single point with band energies, 10 runs (12 atoms, 5×5×5 k-mesh): from 23 s (bands at 64 k-points) to 2.0 min (bands at 1,474 k-points) on 16 vCPUs (AMD EPYC), summing to 9.5 min.", "BoltzTraP2, band interpolation and Boltzmann transport, 5 runs (12 atoms, 6 bands): from 3 s (64 irreducible k-points) to 47 s (2,948 irreducible k-points) on 4 vCPUs (AMD EPYC), summing to 66 s.", "Together these used 2.6 vCPU-hours."]}}